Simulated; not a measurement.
{"material": "amorphous Ge₃₈Ga₁₉Se₄₃", "nominal_atomic_percent": {"Ga": 19.0, "Ge": 38.0, "Se": 43.0}, "how_its_cells_were_made": "A learned potential (a NEP) cooled 6 melts of about 100 atoms (starting temperature 1200 K) at 0.7 K/ps, under 0.3 GPa, and another, PET-MAD, annealed them. VASP, in r²SCAN+rVV10 without spin, then relaxed each glass's atoms and volume at 0 K. The melts were cooled under a load, which was chosen to bring six trial glasses near their measured densities. So fast a quench leaves more disorder than a real glass has, and the composition may really crystallise or unmix.", "cell": "Number 5 of 6. One cell's values scatter about the glass's.", "atoms_in_the_cell": {"Ga": 18, "Ge": 37, "Se": 42}, "structure": {"method": "A learned potential's quench, last relaxed in r²SCAN+rVV10 by our DFT code.", "cubic_cell_side_angstrom": 13.515, "positions_angstrom": {"Ga": [[6.23, 12.26, 12.63], [12.9, 3.44, 8.18], [4.49, 0.04, 5.7], [8.73, 1.79, 3.07], [10.0, 7.12, 2.28], [0.68, 11.08, 10.97], [11.67, 1.15, 2.1], [2.83, 10.1, 7.76], [12.95, 4.51, 0.95], [2.47, 1.12, 8.9], [10.76, 8.65, 5.43], [11.4, 6.84, 8.83], [5.94, 6.05, 12.84], [12.54, 10.8, 3.07], [11.36, 7.29, 12.62], [1.43, 1.17, 12.61], [10.89, 10.76, 8.33], [5.66, 12.67, 9.02]], "Ge": [[1.3, 7.11, 7.52], [5.14, 7.33, 5.85], [4.02, 2.71, 9.96], [6.78, 8.48, 4.4], [3.56, 10.22, 2.67], [1.24, 12.86, 0.84], [11.28, 3.12, 4.76], [7.35, 12.32, 7.25], [11.31, 13.32, 9.96], [8.08, 1.16, 6.53], [0.65, 6.72, 0.94], [6.83, 7.57, 9.58], [2.04, 8.8, 3.99], [7.56, 6.9, 2.71], [7.95, 12.01, 2.76], [5.94, 10.58, 3.4], [8.44, 9.12, 12.95], [1.07, 9.86, 6.0], [3.63, 9.78, 0.19], [4.81, 8.39, 8.08], [4.13, 4.42, 8.0], [13.46, 8.47, 2.63], [7.95, 6.67, 7.59], [2.36, 12.35, 3.03], [4.88, 1.57, 0.64], [3.17, 6.74, 4.5], [6.36, 4.72, 3.1], [3.05, 7.26, 0.87], [8.51, 10.3, 7.93], [8.23, 1.43, 9.1], [12.13, 2.17, 10.33], [8.9, 3.61, 13.01], [5.99, 1.34, 10.12], [8.45, 8.57, 6.16], [10.52, 3.14, 7.43], [2.95, 3.43, 5.92], [7.9, 9.74, 10.32]], "Se": [[5.64, 10.9, 10.71], [3.83, 5.48, 2.54], [11.78, 12.92, 7.66], [10.63, 5.33, 0.57], [6.73, 1.16, 12.44], [12.32, 12.51, 1.19], [10.65, 0.73, 4.28], [3.41, 12.64, 7.86], [1.11, 2.07, 7.08], [1.96, 9.46, 9.93], [9.13, 3.99, 3.92], [11.86, 7.02, 3.94], [4.25, 12.63, 0.33], [8.97, 13.05, 10.38], [5.65, 1.84, 6.72], [3.33, 6.54, 8.9], [12.12, 8.78, 7.52], [6.46, 7.97, 0.8], [6.66, 0.65, 2.92], [12.85, 2.53, 12.72], [6.77, 5.44, 10.7], [8.21, 11.49, 0.24], [10.57, 10.75, 4.36], [13.21, 2.89, 2.73], [10.02, 7.31, 10.68], [10.14, 5.57, 7.13], [9.84, 3.19, 9.94], [1.43, 5.41, 5.59], [1.02, 0.0, 10.53], [6.22, 5.2, 6.56], [3.21, 2.78, 12.31], [3.2, 0.88, 3.89], [0.56, 12.0, 4.61], [3.66, 6.23, 12.35], [5.58, 11.4, 5.69], [9.66, 1.55, 0.81], [6.67, 4.12, 0.67], [10.7, 8.95, 0.79], [0.14, 7.32, 12.21], [13.5, 5.64, 9.13], [11.73, 11.05, 10.82], [1.17, 10.63, 13.38]]}}, "density": {"method": "The volume that VASP's r²SCAN+rVV10 gave after the learned potential's quench.", "known_error": "It was about 4% under the measured density in 32 chalcogenide glasses and films.", "g_per_cm3": 4.88}, "thermal_conductivity": {"method": "Calculated by the harmonic theory of Allen and Feldman, in r²SCAN+rVV10 without spin, by our plane-wave PAW DFT code. That relaxed the cell's atoms again at its volume, to 0.003 eV/Å, and found its force constants by perturbation theory, at 420 eV and Γ. They were interpolated to 4×4×4 wavevectors. The long-ranged forces of the Born charges are left out in this cell, where the filled and empty levels at that k-point, which may be a defect's, lie within 0.5 eV, and the levels there are smeared by 0.05 eV. A mode's diffusivity sums its couplings to the others by the heat flux, and we gave that sum's delta function a Gaussian's standard deviation of 0.49 meV, which is four spacings of the lower half of the modes. The modes have Bose–Einstein statistics, and the structure is frozen at every temperature. Anharmonicity, the long free paths of sound waves, any electrons' heat and a film's interfaces are left out.", "known_error": "It usually reads low, and it failed its check on changes. For about 35 chalcogenide glasses and films at room temperature, it gave a median of about 0.75 of the measured value, and 0.6 to 1.15 for eight in ten. Most bulk selenides read about 0.7, as did Ge₂Sb₂Te₅, the best-measured film, while one laboratory's films and two Te-rich glasses mostly read high. It followed the changes among bulk Ge–Ga–Se glasses, but among like tellurides it did worse than assuming none. Other temperatures are unchecked, and many such glasses soften or crystallise below 600 K.", "at_300_k_w_per_m_k": 0.232, "along_x_y_and_z_at_300_k_w_per_m_k": [0.249, 0.225, 0.223], "by_temperature_w_per_m_k": {"100 K": 0.201, "150 K": 0.219, "200 K": 0.226, "250 K": 0.23, "300 K": 0.232, "400 K": 0.235, "500 K": 0.236, "600 K": 0.236}}, "run_times": ["r²SCAN+rVV10 relaxation, perturbation theory and Allen–Feldman sums in our DFT code (97 atoms): 2,710 s on 16 vCPUs (AMD EPYC)."]}